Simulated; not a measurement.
{"formula": "Sc5AsSe4", "space_group": "Immm", "property": "orbital make-up of the electronic states", "method": {"name": "r²SCAN, with Löwdin's projections of the states", "program": "our DFT code", "known_error": "In our tests on 61 crystals, our DFT code and VASP agreed within 0.05 eV on a centre and 1 point on a share nine times in ten, but another choice of orbitals often changes a share by 10 to 60% of itself, and typically moves a centre by 0.1 eV, or by 0.3 for an early metal's d and 0.7 for a metal's p."}, "notes": ["Our DFT code projects the states on free atoms' orbitals, made orthogonal by Löwdin's method, and our own script averages over energy, so counts and shares are approximate.", "A shell's centre is the mean energy of the middle 80% of its filled states, over all its element's atoms, and its marks are the means around their 10% and 90% points. Its count includes its share of the bonds, so a formally empty shell has one too.", "Energies are from the Fermi level, and states are counted down to −17 eV. A shell may have gaps between its marks, so its centre is a mean and needn't be a level. Weight in a distant band can pull a mark far out, and the centre too.", "Densities of states are of both spins, and are converged to about 5%, except beside narrow peaks and in dips. Those at the Fermi level are averaged over about 0.1 eV, so beside a steep edge they take in its tail.", "The rest of the states lies in shells that aren't named, such as most elements' outer s, or in no orbital, as between the atoms. Most metals' empty p shells aren't projected on, so their neighbours' counts and shares take in part of that weight.", "The d shell of Sc is wide enough to take in part of the neighbours' states, so its weight in the filled states and at the Fermi level can be too high.", "These states are calculated without spin–orbit coupling, which would split Se 4p."], "values": {"filled_shells": {"Sc 3d": {"electrons_per_atom": 1.9, "centre_eV": -3.31, "lower_mark_eV": null, "upper_mark_eV": -0.2}, "As 4s": {"electrons_per_atom": 1.6, "centre_eV": -11.83, "lower_mark_eV": -12.0, "upper_mark_eV": -10.9}, "As 4p": {"electrons_per_atom": 4.1, "centre_eV": -3.6, "lower_mark_eV": -5.6, "upper_mark_eV": -2.8}, "Se 4p": {"electrons_per_atom": 4.8, "centre_eV": -5.25, "lower_mark_eV": -6.6, "upper_mark_eV": -4.0}}, "states_at_the_fermi_level_per_eV_per_atom": 0.54, "mean_states_per_eV_per_atom_in_ranges_from_the_fermi_level": {"−1.5 to 0 eV": 0.26, "−0.3 to 0 eV": 0.48, "0 to 0.3 eV": 0.62, "0 to 1.5 eV": 1.21}, "shares_at_the_fermi_level_percent": {"Sc 3d": 88, "Se 4p": 5, "As 4p": 1, "the rest": 6}, "states_at_the_fermi_level_per_eV_per_atom_of_its_element": {"Sc 3d": 0.95, "As 4s": 0.004, "As 4p": 0.077, "Se 4p": 0.065}}, "structure": {"cell": {"a": 3.865, "b": 5.454, "c": 19.349}, "sites": [["Sc", "2a", 0, 0, 0], ["Sc", "4i", 0, 0, 0.2013], ["Sc", "4i", 0, 0, 0.4045], ["As", "2d", 0.5, 0, 0.5], ["Se", "4j", 0.5, 0, 0.1011], ["Se", "4j", 0.5, 0, 0.3011]], "relaxed_in": "r²SCAN", "starting_structure": "a calculated one from the Alexandria database"}, "ground_state": {"method": "r²SCAN", "program": "our DFT code", "energy_above_hull_meV_per_atom": 20, "magnetic_order": "none"}, "notes_on_the_results": {"notes": ["Part of Sc 3d lies far down, among the s bands, which pull its lower mark down to −8.9 eV, so that isn't given as a value.", "Within 1.5 eV of the Fermi level the density of states, per eV and atom and averaged over about 0.1 eV, is highest (2.33) at the upper end of that range. Within 1.5 eV of the Fermi level it is lowest (0.068) at the lower end of that range."]}, "run_times": {"this_property": ["Our DFT code, r²SCAN single point with density of states (10 atoms, 9×9×9 k-mesh, 17×17×17 k-mesh for the density of states): 54 s on 16 vCPUs (AMD EPYC)."]}}